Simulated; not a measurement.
{"formula": "CuAs2O4", "space_group": "P4_2/mbc", "property": "barrier to an ion's migration", "of": {"ion": "Cu", "charge": 2, "mechanism": "vacancy", "path": "the easiest"}, "method": {"name": "r²SCAN in a supercell, on paths from nudged elastic bands in the learned potential PET-OMat", "program": "The DFT code, with UPET 0.3.1 and ASE 3.30 for the paths", "known_error": "For doubly charged ions in magnets we have compared only two barriers with measurements, and r²SCAN+U was within the measured range for Co in CoO, and 0.4 eV above it for Ni in NiO, where half of that came from a saddle that ended in a higher electronic state."}, "notes": ["The barrier is the least energy, above the lowest form of one isolated vacancy, at which the hops that were found join into an endless path. The energy to make the vacancy, its binding to other defects, and zero-point motion are left out.", "The supercell has 56 atoms and repeats every 10.3 Å, with the crystal's lattice held. The vacancy is made by removing Cu²⁺, against a uniform background charge, so no polaron goes with it.", "The potential's own figures come from structures that the learned potential PET-OMat relaxed and DFT didn't. The potential was trained on PBE, and has no notion of charge.", "Within one search, any second potential only recalculates the energies, with no atom moved, and its figures aren't given here.", "The search follows a limited number of forms and hops, and can miss a lower path.", "Fixed settings of the search for hops, unless a run says otherwise: BFGS relaxes the defect's forms to 0.015 eV/Å or for 150 steps, whichever comes first. Each hop is first relaxed halfway along, in up to 5 of the roomiest ways past the atoms in between. Only hops that may bear on a barrier, and a few more, get a band, by one of those ways. Another way gets one only if its middle lies below that band's top, so a lower way can be missed. A band starts with 5 to 9 images between its ends, and has springs of 1 eV/Å² and the improved tangent. FIRE moves it to 0.3 eV/Å or for 25 steps, and then, with its top image climbing and looser limits for the others, to 0.04 eV/Å or for 80 steps. A band that passes a resting place is split there. A top image that hasn't settled is then moved on its own, by BFGS. A hop is given up if its ends relax to other places, if over 0.12 eV/Å is left on its top image, or if an atom jumps over 2.2 Å between images. In a larger cell BFGS relaxes each form and saddle to 0.01 eV/Å or for 110 steps, with a saddle kept from moving along its unstable mode, or along its band if none is found. It counts as lost there if its fastest atom's distance to one of its 4 nearest neighbours changes by over 0.3 Å. Any band still running 120 minutes into the search is stopped, and so is any relaxation at 180 minutes.", "Fixed settings of the denser bands in PET-OMat: up to 12 hops that still have no saddle, and may decide the easiest path or the barrier that was asked for, get such bands from two starts, and keep the lower. Those have 7 to 35 images between their ends, whatever number the run has set, and springs of 5 eV/Å². FIRE moves them whole for up to 250 steps, and only then do their top images climb, by BFGS. They are given up 220 minutes into the search, and in this potential the search's other two limits on time are 180 minutes longer than usual.", "Fixed settings of DFT's correction of a hop: it takes up to 10 quasi-Newton steps, which start from the potential's force constants and move no atom over 0.2 Å. They end once the next is predicted to change the energy by under 0.02 eV, or 0.06 after the last that is allowed, and that change is added. A saddle whose first forces reach 0.15 eV/Å (rms) is also tested by a step off it, if any step is left.", "The remaining notes are on the crystal's structure and ground state.", "r²SCAN can choose the wrong magnetic order, or give one to a crystal that really has none."], "caution": "Some of these results are doubtful; see the notes after them.", "structure": {"cell": {"a": 8.683, "c": 5.543}, "sites": [["Cu", "4d", 0, 0.5, 0.25], ["As", "8h", 0.1587, 0.2035, 0], ["O", "8g", 0.2047, 0.7047, 0.25], ["O", "8h", 0.1222, 0.4039, 0]], "relaxed_in": "r²SCAN", "starting_structure": "a measured one from the Crystallography Open Database"}, "values": {"barrier_eV": 1.0, "path_crosses_the_crystal": "along c", "hops_calculated_in_DFT": [{"between": "two Cu sites", "length_Å": 2.77, "direction": "along c", "saddle_above_the_lowest_form_eV": 1.0}], "neighbours_of_the_moving_ion": {"at_the_limiting_saddle": "2 O at 1.80 Å", "nearest_other_atom_there": "O at 2.59 Å", "nearest_O_there_had_they_not_moved": "1.31 to 1.44 Å", "nearest_O_when_it_is_on_its_lattice_site": "4 at 1.93 Å"}, "by_the_learned_potential_alone": {"barrier_without_size_correction_eV": null, "energies_along_the_limiting_hop_without_size_correction_eV": [0.0, 0.03, 0.12, 0.83, 0.05, 0.04, 0.02], "limiting_hop_bows_by_Å": 0.1}}, "ground_state": {"method": "r²SCAN", "program": "dft", "energy_above_hull_meV_per_atom": 0, "magnetic_order": "ferromagnetic"}, "notes_on_the_results": {"notes": ["In PET-OMat the perfect supercell is slightly unstable: relaxed from small random shifts, its atoms end up to 0.35 Å from their sites, and its energy falls by 0.8 meV per atom, or 0.04 eV in all. The hops are those of the distorted supercell, with one of each kind standing for the rest, though sites that should be alike differ by 0.02 eV.", "The barrier isn't corrected for the strain between the defect and its periodic copies, which is often worth 0.1 eV. The potential's correction, from a cell of 224 atoms (16.5 Å), wasn't applied, since its energies shift there against each other by up to 0.16 eV, which is more than strain would explain, so the cell's size may matter more than usual. With the larger cell's energies, the potential's own barrier would go from 0.83 to 0.67 eV. No elastic band was run there, and its forms and saddles were only relaxed again, so one of them may have turned into another. By a sum over point charges, the charge's interaction with its copies makes the barrier too high by about 0.5 eV divided by the static permittivity, which wasn't calculated.", "The supercell's net moment is 7.0 μB with the vacancy at rest, and 7.0 at the saddle, where the moving Cu has 0.5. Each was started from one pattern of spins, and other states of the spins or orbitals, which weren't searched, could shift the barrier.", "On the potential's vacancy and saddle, r²SCAN found forces of 0.93 eV/Å (rms). Relaxing them in r²SCAN moved atoms by up to 0.27 Å. That took 4 steps for the vacancy and 3 steps for the saddle.", "Of 2 candidate hops, the potential has a finished band for each. With no correction for the cell's size, it has the limiting hop's top at 0.83 eV. The lowest hop that this calculation left to the potential is one of 6.14 Å along ⟨110⟩, with its top at 2.39 eV by a path that bows 2.6 Å.", "Joining hops into one network in all three directions takes 3.08 eV, by a calculation that rests partly on structures which only the potential relaxed. The search tries no hop longer than 6.3 Å, and the 3.08 eV hop is nearly that long, so it may have missed a lower path. As the potential relaxes it, the path of the 3.08 eV hop bows 2.6 Å, so there may be other ways between its ends, which weren't followed.", "The potential's own barrier has no value, since the top of a hop that may decide the barrier changes from 0.83 to 0.67 eV between supercells of 56 and 224 atoms. Taken as they stand, its energies give 0.83 eV in this supercell. PET-OMat takes no spins as input, and learned mostly from parallel ones.", "The remaining notes are on the crystal's structure and ground state.", "Without a U, the gap in r²SCAN of a compound with moments on an open d shell can be several times too narrow."]}, "run_times": {"this_property": ["The learned potential PET-OMat, relaxations and nudged elastic bands for a vacancy's hops, then single points of the smaller cell in MACE-MPA-0 (55 atoms, at least 2 paths, minima and saddles relaxed again with 223 atoms): 17 min on 16 vCPUs (AMD EPYC).", "The learned potential PET-OMat, finite-difference Hessian to precondition DFT's steps, 2 runs (55 atoms): 31 to 33 s each on 4 vCPUs (AMD EPYC).", "r²SCAN single point, 10 runs (55 atoms, 1 k-point, spin-polarised, charged cell): 25 to 38 s each on 4 vCPUs (AMD EPYC), summing to 5.2 min.", "Together these used 5.0 vCPU-hours."]}}